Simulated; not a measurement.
{"formula": "C3H5F5N2O2V2", "space_group": "P2_1", "property": "relaxed structure and formation energy", "method": {"name": "r²SCAN+rVV10", "program": "dft", "known_error": "On molecular and organic crystals with hydrogen in our tests, none with a Hubbard U, it put 14 formation energies 0.1 eV per atom below their measured enthalpies, and made volumes 5% too small, on average. Its competing phases and elements may have used any of our builds. Put on one zero, their energies agreed within 0.13 meV per atom in nine of ten, but about one magnetic run in fifty ended in another state."}, "notes": ["The hull is built from a list of measured and predicted phases of these elements, in the same method. Most of those were relaxed by a learned potential and then loosely by DFT, which in a few left the potential's cell as it was.", "In our tests the cohesive energies of 22 transition metals missed by 0.4 eV per atom on average, and a compound carries its elements' errors in proportion.", "The formation energy leaves out zero-point energy, which matters with so much hydrogen, and in our tests those of compounds rich in N–H bonds lay 0.06 to 0.19 eV per atom below their measured enthalpies.", "An organic compound can lie far above the hull and still keep, since its bonds change only over high barriers.", "The groups are judged by their atoms' distances, and leave out bonds to metals.", "A label such as V1 counts that element's sites, in the structure's order.", "Without a U, the gap in r²SCAN+rVV10 of a compound with moments on an open d shell can be several times too narrow.", "r²SCAN+rVV10 can choose the wrong magnetic order, or give one to a crystal that really has none."], "values": {"formation_energy_eV_per_atom": -1.527, "energy_above_hull_meV_per_atom": 121, "cohesive_energy_eV_per_atom": 4.92, "band_gap_eV": 2.01, "gap_is_direct": false, "least_direct_gap_eV": 2.06, "density_g_per_cm3": 2.55, "volume_Å3_per_atom": 10.22, "magnetic_order": "ferrimagnetic", "kind_of_order_is_decided_in_this_method": true, "net_moment_μB_per_formula_unit": 0.0, "covalent_groups_of_non_metals_per_formula_unit": {"C3H5N2": 1}, "dimensions_of_bonding": 2, "is_polar": true, "nearest_neighbours_Å": {"N–H": 1.02, "C–H": 1.07, "V–O": 1.59, "H–F": 1.76, "V–F": 1.92}, "neighbours": {"V1, V2, V3 and V4": "1 O at 1.59 to 1.60 Å and 5 F at 1.92 to 2.17 Å [VOF₅ octahedron, uneven bonds, angles 73 to 105°]", "C1, C3, C5 and C6": "1 H at 1.07 to 1.08 Å, 1 C at 1.36 Å and 1 N at 1.37 to 1.38 Å (C–C–N 106 to 107°)", "C2 and C4": "1 H at 1.08 Å and 2 N at 1.33 Å (N–C–N 107°)", "O1, O2, O3 and O4": "1 V at 1.59 to 1.60 Å", "N1, N2, N3 and N4": "1 H at 1.02 to 1.03 Å and 2 C at 1.33 to 1.38 Å (C–N–C 110°)", "H1": "1 N at 1.03 Å, facing 1 O at 1.80 Å (N–H···O 160°)", "H2, H3, H4, H7, H8 and H10": "1 C at 1.07 to 1.08 Å", "H5, H6 and H9": "1 N at 1.02 Å, facing 1 F at 1.76 to 1.78 Å (N–H···F 151 to 174°)", "F1, F8 and F9": "1 H at 1.76 to 1.78 Å (bonded to another atom) and 2 V at 1.94 to 2.14 Å (V–F–V 105 to 155°)", "F2, F4, F5, F6 and F7": "2 V at 1.93 to 1.97 Å (133 to 158° apart)", "F3": "2 V at 1.92 and 2.10 Å (108° apart)", "F10": "2 V at 1.92 and 2.17 Å (106° apart)"}, "shortest_distances_of_other_pairs_Å": {"V–V": 3.25}, "lowest_mixture_of_other_formulas": [{"formula": "(NH4)2VF5", "space_group": "Pnma", "share_of_atoms": 0.421, "formation_energy_eV_per_atom": -1.581}, {"formula": "V2O2F3", "space_group": "C2/c", "share_of_atoms": 0.258, "formation_energy_eV_per_atom": -3.065, "structure_is_by_analogy": true}, {"formula": "C3H3O3N3", "space_group": "C2/c", "share_of_atoms": 0.126, "formation_energy_eV_per_atom": -0.711, "structure_is_from": "the Materials Project"}, {"formula": "C", "share_of_atoms": 0.126}, {"formula": "NH4VF4", "space_group": "P4_2/mbc", "share_of_atoms": 0.053, "formation_energy_eV_per_atom": -1.932, "structure_is_by_analogy": true}, {"formula": "N2", "space_group": "P4_2/mnm", "share_of_atoms": 0.016, "formation_energy_eV_per_atom": -0.047, "structure_is_from": "the Materials Project"}], "energy_above_that_mixture_meV_per_atom": 121}, "measured": ["Measured at 93 K: a = 7.170 Å, b = 17.333 Å, c = 7.370 Å and β = 118.05° (Aidoudi et al., Dalton Transactions, 2013; COD 7028213). The relaxed volume is 3.9% smaller. In the measured cell, the relaxed fractional coordinates put every atom but H within 0.20 Å of its measured place, and every H within 0.42 Å. A measured place of H is often rough, above all where it was found with X-rays, which hardly see H and put it too near the atom that it is bonded to.", "Measured: volume 10.64 Å³/atom (93 K, diffraction)."], "structure": {"cell": {"a": 7.009, "b": 17.201, "c": 7.254, "beta": 117.31}, "sites": [["V", "2a", 0.0669, -0.0039, 0.3483], ["V", "2a", 0.1387, 0.6001, 0.4124], ["V", "2a", 0.3381, 0.0976, 0.0751], ["V", "2a", 0.4139, 0.5, 0.1387], ["C", "2a", 0.1098, 0.8627, 0.8176], ["C", "2a", 0.1703, 0.748, 0.9719], ["C", "2a", 0.1804, 0.8139, 0.7142], ["C", "2a", 0.3109, 0.282, 0.7402], ["C", "2a", 0.3834, 0.2865, 0.4739], ["C", "2a", 0.4342, 0.3567, 0.5708], ["O", "2a", 0.0569, 0.9083, 0.2737], ["O", "2a", 0.1291, 0.6889, 0.3474], ["O", "2a", 0.2512, 0.1826, 0.0798], ["O", "2a", 0.327, 0.4142, 0.1284], ["N", "2a", 0.1049, 0.8203, 0.9758], ["N", "2a", 0.2163, 0.7432, 0.8137], ["N", "2a", 0.3083, 0.2413, 0.583], ["N", "2a", 0.3882, 0.352, 0.7348], ["H", "2a", 0.0646, 0.8428, 0.0842], ["H", "2a", 0.0642, 0.923, 0.7926], ["H", "2a", 0.1831, 0.7021, 0.0776], ["H", "2a", 0.204, 0.8228, 0.5792], ["H", "2a", 0.2682, 0.6937, 0.7736], ["H", "2a", 0.2488, 0.186, 0.5473], ["H", "2a", 0.2604, 0.2614, 0.8513], ["H", "2a", 0.3874, 0.2655, 0.3361], ["H", "2a", 0.4112, 0.3968, 0.8347], ["H", "2a", 0.4945, 0.4093, 0.5365], ["F", "2a", 0.061, 0.1095, 0.4679], ["F", "2a", 0.0807, 0.0561, 0.8442], ["F", "2a", 0.1291, 0.4902, 0.534], ["F", "2a", 0.1543, 0.542, 0.9061], ["F", "2a", 0.2733, 0.0414, 0.2713], ["F", "2a", 0.3427, 0.5549, 0.333], ["F", "2a", 0.3014, 0.9848, 0.6281], ["F", "2a", 0.3725, 0.6137, 0.6962], ["F", "2a", 0.4642, 0.9866, 0.0514], ["F", "2a", 0.4613, 0.1123, 0.8893]], "relaxed_in": "r²SCAN+rVV10", "before_relaxation": {"source": "a measured one from the Crystallography Open Database", "space_group": "P2_1", "cell": {"a": 7.17, "b": 17.333, "c": 7.37, "beta": 118.05}, "sites": [["V", "2a", 0.0841, 0, 0.3558], ["V", "2a", 0.126, 0.597, 0.4057], ["V", "2a", 0.3549, 0.0963, 0.0813], ["V", "2a", 0.3997, 0.502, 0.1311], ["C", "2a", 0.1182, 0.8598, 0.8092], ["C", "2a", 0.1517, 0.75, 0.9657], ["C", "2a", 0.1805, 0.8067, 0.7181], ["C", "2a", 0.325, 0.2905, 0.7508], ["C", "2a", 0.3858, 0.2774, 0.4891], ["C", "2a", 0.4305, 0.35, 0.5566], ["O", "2a", 0.0752, 0.9127, 0.2803], ["O", "2a", 0.1164, 0.6849, 0.3376], ["O", "2a", 0.2724, 0.182, 0.0783], ["O", "2a", 0.3144, 0.4164, 0.1157], ["N", "2a", 0.1032, 0.8219, 0.9674], ["N", "2a", 0.1968, 0.7388, 0.817], ["N", "2a", 0.3178, 0.2413, 0.6126], ["N", "2a", 0.3926, 0.3563, 0.7182], ["H", "2a", 0.0676, 0.8426, 0.0526], ["H", "2a", 0.0905, 0.9116, 0.7738], ["H", "2a", 0.1539, 0.7125, 0.0567], ["H", "2a", 0.2077, 0.8146, 0.6079], ["H", "2a", 0.2317, 0.6953, 0.7856], ["H", "2a", 0.2771, 0.1941, 0.6013], ["H", "2a", 0.2884, 0.2804, 0.8539], ["H", "2a", 0.3983, 0.2557, 0.38], ["H", "2a", 0.4102, 0.3976, 0.7893], ["H", "2a", 0.4788, 0.3889, 0.5021], ["F", "2a", 0.0696, 0.1104, 0.4761], ["F", "2a", 0.1006, 0.0556, 0.8503], ["F", "2a", 0.1074, 0.4897, 0.5273], ["F", "2a", 0.1423, 0.5424, 0.8968], ["F", "2a", 0.2793, 0.0446, 0.2726], ["F", "2a", 0.3206, 0.5519, 0.3212], ["F", "2a", 0.3209, 0.9863, 0.631], ["F", "2a", 0.3616, 0.6124, 0.6856], ["F", "2a", 0.4771, 0.9866, 0.056], ["F", "2a", 0.4788, 0.111, 0.898]]}}, "notes_on_the_results": {"notes": ["DFT reaches this structure both by itself and after a learned potential has taken the relaxation's first steps. No distortion of lower symmetry was looked for, except any that an order of spins or orbitals brings, so the crystal may be unstable against one.", "Through its 1 O and 5 F, each V shares an edge with 1 V, and corners with 3 V (V–F–V 133 to 158°). That count leaves out C and N.", "The strongest bonds, judged by their lengths, form layers and separate C₃H₅N₂ groups, and the shortest contact between those is H–F at 1.76 Å. Between atoms other than H it is N–F at 2.71 Å.", "The formation energy is relative to bcc V, graphite, O₂ molecules, N₂ molecules, H₂ molecules and F₂ molecules.", "No other structure of this formula was found to lie lower.", "Its opposed V moments are equal, as in an antiferromagnet, and it counts as ferrimagnetic only because no symmetry relates their sites.", "The band gap runs from the top of the valence bands at a point near k = (0.56, 0, −0.33) in the spin of the negative moments to the bottom of the conduction bands at the zone-boundary point k = (0, 0, 0.5) in the other. The least direct gap within one spin lies at the zone-boundary point k = (0.5, 0, 0). Here k is in the reciprocal axes of the conventional cell."]}, "run_times": {"relaxation_and_ground_state": ["The learned potential PET-OMat, first guess at the structure, which DFT may not use (76 atoms): 37 s on 4 vCPUs (AMD EPYC).", "r²SCAN+rVV10 single point, 61 runs: from 12 s (76 atoms, 10 k-points, spin-polarised, light settings) to 2.0 min (152 atoms, 6 k-points, spin-polarised, light settings) on 16 vCPUs, summing to 36 min.", "r²SCAN+rVV10 relaxation, 5 runs (76 atoms, spin-polarised): from 50 s (8 k-points, 8 steps) to 5.5 min (60 k-points, 6 steps) on 16 vCPUs, summing to 13 min.", "r²SCAN+rVV10 single point with band energies, 2 runs (76 atoms, 60 k-points, spin-polarised): 2.9 min (bands at 31 k-points) and 3.3 min (bands at 46 k-points) on 16 vCPUs (Intel Xeon).", "Together these used 15 vCPU-hours."]}}